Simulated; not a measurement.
{"formula": "SrCu2O4", "space_group": "I4_1/a", "property": "point defect", "of": {"defect": "Cu on Sr's site"}, "method": {"name": "HSE06 supercell at one k-point, with the atoms held where r²SCAN left them after a search in PBEsol, and corrected for its size", "program": "VASP 6.6.1, with our DFT code for the band gap and the permittivities, and pydefect 0.10.1 for the correction"}, "notes": ["Charges from +3 to −1 were calculated, in a supercell of 70 atoms whose images lie 9.5 Å apart. There, at one mean-value k-point, away from Γ, VASP relaxed 18 defect structures with PBEsol, and then, with r²SCAN, the best at each charge that the defect held. A relaxation stops, often at its first step in the second functional, once it is predicted to gain under 4 meV more in the first or 8 meV in the second, and that gain is counted. One that runs out of steps may have up to 50 meV left. The size correction (after Kumagai and Oba) uses a static permittivity of 9.6 to 14.7 by axis.", "VASP then ran HSE06 on five of the defect's structures and on the perfect cell, with the atoms held. Those are the states that were stable in r²SCAN or might become so, with any other spin that lay lowest in PBEsol but that neither of the two could hold, and the hybrid hasn't tested any other charge. The valence-band top is the perfect cell's highest level, moved by r²SCAN's step from its k-point to the true top, and the gap of 2.3 eV is HSE06's by our DFT code.", "Where Cu has a partly filled d or f shell, its levels are less sure, since its structures and spins come from semilocal functionals, and a hybrid too can misplace such a shell.", "Only the nearest neighbours are listed, so longer bonds may be left out.", "The remaining notes are on the crystal's structure and ground state.", "In our tests on oxides and fluorides of Cu or Ag that is beyond divalent, the gap in r²SCAN was typically 45 to 65% narrower than HSE06's, which may itself be too wide."], "caution": "Some of these results are doubtful; see the notes after them.", "values": {"host_band_gap_eV": 2.31, "stable_charges": [2, 0], "transition_levels": [{"charges": "+2/0", "above_valence_band_eV": 0.66, "below_conduction_band_eV": 1.65}]}, "structure": {"origin_choice": 2, "cell": {"a": 5.954, "c": 9.464}, "sites": [["Sr", "4a", 0, 0.25, 0.125], ["Cu", "8d", 0, 0, 0.5], ["O", "16f", 0.1426, 0.0103, 0.3283]], "relaxed_in": "r²SCAN", "starting_structure": "a calculated one, made by putting other elements into a structure from the Materials Project or the Crystallography Open Database and relaxing it with the learned potential PET-OMat"}, "ground_state": {"method": "r²SCAN", "program": "our DFT code", "energy_above_hull_meV_per_atom": 0, "magnetic_order": "none"}, "notes_on_the_results": {"notes": ["As the Fermi level rises through the gap, the defect's charge goes from +2 to 0. (+2/0) lies 0.66 eV above the valence-band top and 1.65 eV below the conduction-band bottom. It takes more than one electron at once (negative U), and there the charge +1 lies 0.28 eV higher. No negative state was found to be stable in the gap (though the crossing (0/−1) lies only 0.07 eV inside the conduction band).", "Counting from the valence-band top, the study from r²SCAN's energies, in the same gap, has (+1/0) at 1.17 eV; (0/−1) at 1.83 eV. Not all of that study's levels are settled.", "At a charge of 0, with one unpaired electron and 73% of the atoms' spin on one Cu, it has 6 O at 2.13 to 2.50 Å, where Sr had 8 O at 2.54 to 2.60 Å (of which 2 O are now 2.75 Å away), and lies 0.4 Å off the site. At a charge of +2, with one unpaired electron and 71% of the atoms' spin on one Cu, it has 5 O at 1.95 to 2.17 Å, where Sr had 8 O at 2.54 to 2.60 Å (of which 3 O are now 2.89 to 3.01 Å away), and lies 0.7 Å off the site, and one O atom has moved 1.3 Å towards the defect's site, and two O have formed a bond of 1.44 Å.", "At a charge of +2, HSE06 leaves a force of 1.9 eV/Å, net of any in the perfect cell, on an atom, so that state might gain up to some tenths of an eV by relaxing."], "on_the_method": {"known_error": "This sort of defect wasn't checked systematically, but donors' levels deeper than 0.1 eV were 0.3 eV from measured ones on average, and anion vacancies' 0.5 eV."}}, "run_times": {"this_property": ["Our DFT code, r²SCAN single point (14 atoms, 4×4×4 k-mesh): 5 s on 4 vCPUs (Intel Xeon 6975P-C).", "Our DFT code, HSE06 single point with band energies (14 atoms, 5×5×5 k-mesh, bands at 1 k-point): 53 s on 16 vCPUs (Intel Xeon).", "Our DFT code, r²SCAN single point with band energies (14 atoms, 5×5×5 k-mesh, bands at 4 k-points): 5 s on 4 vCPUs (AMD EPYC).", "Our DFT code, r²SCAN DFPT Γ-point phonons, permittivity and Born charges with their ground state (14 atoms, 128 k-points, further k-points of its own for the field's response): 48 s on 16 vCPUs (Intel Xeon).", "pydefect, finite-size charge corrections, 25 runs: 2 to 3 s each on 4 vCPUs (AMD EPYC), summing to 58 s.", "Its runs, timed or not, include those on the perfect crystal, and the semilocal search for the defect's structures."]}}